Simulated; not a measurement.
{"property": "core-level binding energies and their shifts (XPS)", "surface": "bare Cu(100)", "species": "What this step leaves on the surface.", "step": "Dissociative adsorption, on bare Cu(100): Ti(NMe₂)₄ dissociates at its bond to NMe₂", "equation": "Ti(NMe₂)₄ → Ti(NMe₂)₃* + NMe₂*", "notation": "A star marks what is bound to the surface. NMe₂ is dimethylamido.", "molecules": ["Ti(NMe₂)₄, tetrakis(dimethylamido)titanium (TDMAT)"], "structure_from": "r²SCAN+rVV10 in our DFT code relaxed it, after a search with a learned potential. In that functional the step's energy is -1.95 eV, where a negative one is downhill. That doesn't show that the step occurs, and the product may have lower forms.", "series": ["Core levels after a step on several surfaces: Ti(NMe₂)₄ dissociates at its bond to NMe₂, changing the surface", "Core levels after a step on bare Cu(100): TiL₄ dissociates at its bond to L, changing the ligand L"], "slab": "The slab was cut from the bulk crystal, with 4 atomic layers. The lowest 2 are held at the bulk's places. Here its cell has 64 Cu, Ti, 8 C, 4 N and 24 H in all, on 1.01 nm², which makes 0.99 of the added species per nm².", "definition": "A binding energy is the energy that takes one electron out of that atom's core shell, with the other electrons relaxed and the nuclei held, as in the main line of an X-ray photoelectron spectrum (XPS). It counts from the Fermi level. For a shift from a gas, the clean face's work function is added. A shift is this line less the other, so that a positive one is a higher binding energy. Its initial-state part is the change in the depth of the shell's Kohn–Sham level without a hole, and its final-state part is the rest, which is negative where the hole is better screened. Satellites, multiplets and vibrations are left out.", "method": "Plane-wave PAW DFT in VASP 6.6.1, in r²SCAN, RPBE and PBEsol, all on that one structure, with a cutoff of 450 eV, real-space projectors, Gaussian smearing of 0.15 eV, a shifted 4×4 mesh, and the Coulomb kernel cut off across the vacuum. The PAW files are Cu, Ti_sv, C, N_GW and H. Each energy is the difference of two self-consistent total energies, with and without the hole (ΔSCF). The hole is spherical and has no spin, and the rest of the core is frozen. The runs have no spin. The electron goes to the Fermi level. Our own classical correction, for a charge and its mirror image with the calculated dipole, takes out the repulsion of the hole's periodic images. Charges are Bader's, from critic2, and count the hole's own. They're only a rough guide to a shift, since a hole makes its atom's basin swell, and the border between two atoms of one element moves easily. So a species' gain of Bader electrons overstates what the hole draws from the slab, most of all where its atom is bonded to the surface. A bond here is a distance within about 0.4 Å of the sum of two covalent radii.", "scale": "The calculation gives only differences, so each functional is made to match one measured line of each element, which no shift depends on: Ti 2p3/2 at 453.8 eV from the Fermi level in titanium (as given by the X-Ray Data Booklet); N 1s at 405.52 eV in NH3 gas (as given by Jana and Herbert, 2023); C 1s at 290.84 eV in CH4 gas (as given by Wang and Chong, 2025); Cu 2p3/2 at 932.7 eV from the Fermi level in copper (as given by the X-Ray Data Booklet).", "known_errors": "Our lab check was on faces of metals, clean and with atoms or small molecules. r²SCAN missed 19 measured shifts of the substrate's own top atoms by 0.07 eV on average, or 20% of their mean size (RPBE by 0.06 eV and PBEsol by 0.06 eV), and by 0.1 at most, and had the right sign in 15 of the 15 of 0.2 eV or more. It missed 34 binding energies by 0.20 eV on average, or 0.05% (RPBE by 0.26 eV and PBEsol by 0.27 eV), and by 0.7 at most. In a change of those from one species or surface to another it missed by 0.29 eV, or 23% of the changes' mean size. That met our own marks. It had no case like this one, with such a species on this sort of substrate, so these values' errors may be larger. A transition metal's own line in a compound is less sure: r²SCAN missed 6 measured shifts of Ti, Cr, Fe and Co between gases by 0.45 eV on average, or 18% (HSE06 by 0.30 eV). The scale of Ti is set in a metallic crystal, and carries over to other materials less well. On such scales r²SCAN's binding energies of gases were off from measurements by -0.1 to +0.1 eV for Sn, -1.2 to -0.3 eV for Ti, -1.1 to -0.3 eV for Cr, +0.3 to +0.4 eV for Fe and +0.2 to +0.9 eV for Co (at most 0.3%), and no other element was tested. A distance between such a line and another element's has that error too, and shifts between like compounds should be surer. On the molecules by which we chose the PAW files, r²SCAN's shifts differed on average from those of all-electron PySCF, whose whole core relaxes, by 0.09 eV for Ti (3%; 3 molecules; 0.10 eV in the final-state part alone), 0.04 eV for N (1%; 8 molecules; 0.02 eV in the final-state part alone), 0.05 eV for C (1%; 10 molecules; 0.03 eV in the final-state part alone) and 0.09 eV for Cu (16%; 3 molecules; 0.10 eV in the final-state part alone). In tests on Al, Cu or Ru, a line moved by 0.02 eV on average and 0.07 at most with the holes twice as far apart, at the same coverage (6 holes, in PBEsol); by 0.01 eV on average and 0.02 at most with a finer k-mesh (6 holes, in PBEsol); by 0.04 eV on average and 0.14 at most with a cutoff of 600 eV and exact projectors (6 holes, in r²SCAN). At the top of a tall species the holes' distance moved one by 0.11 eV. No thicker slab of a metal was tested. No shift of a surface species from a free molecule was checked against measurements, and such a one also has the error of the face's vacuum level. The lines are for this coverage, and include the field of the species in the other cells. In three PBEsol tests outside metals, a quarter of the coverage moved a line by 0.14 to 0.37 eV, or 14 to 27% of the species' change to the vacuum level. A line also depends on its structure: bonds 0.02 Å shorter moved one molecule's Hf 4f by 0.22 eV.", "substrate": {"about": "Its own lines are of a hole in a supercell of 64 atoms of the bulk crystal, at the slab's calculated lattice. The scales' crystals have lattices of their own, so even a pure metal's line can differ a little from the one that sets its scale.", "binding_energy_eV": {"Cu 2p3/2": {"r²SCAN": 932.8, "RPBE": 932.81, "PBEsol": 932.81}}, "clean_face's_work_function_eV": {"r²SCAN": 4.59, "RPBE": 4.37, "PBEsol": 4.68}, "work_function_with_the_species_in_r²SCAN_eV": 3.13}, "lines": [{"line": "Ti 2p3/2", "atom": "Ti1", "which_is": "Ti in C6H18N3Ti, bonded to 3 N, and to 3 Cu of the surface", "atoms_like_it_with_itself": 1, "bond_lengths_ang": {"N": [1.9, 1.91, 1.99], "surface Cu": [2.71, 2.78, 3.1]}, "height_over_the_clean_face's_outermost_heavy_atom_ang": 2.3, "doubt": "So cases with and without spin compare poorly.", "binding_energy_eV": {"RPBE": 455.06, "PBEsol": 455.01}, "shifts": [{"from": "free Ti(NMe2)4's Ti bonded to 4 N", "eV": {"RPBE": -0.96, "PBEsol": -0.62}, "initial-state_part_in_r²SCAN_eV": 2.01, "final-state_part_in_r²SCAN_eV": -2.85}], "in_r²SCAN": {"bader_charge_without_and_with_the_hole_e": [1.82, 1.43], "species'_gain_of_bader_electrons_with_the_hole": 1.13, "correction_for_the_hole's_images_already_included_eV": 0.0}}, {"line": "N 1s", "atom": "N2", "which_is": "N in C2H6N, bonded to 2 C, and to 2 Cu of the surface", "atoms_like_it_with_itself": 1, "bond_lengths_ang": {"C": [1.46, 1.46], "surface Cu": [2.0, 2.0]}, "height_over_the_clean_face's_outermost_heavy_atom_ang": 1.7, "binding_energy_eV": {"r²SCAN": 397.82, "RPBE": 397.88, "PBEsol": 398.02}, "shifts": [{"from": "free Ti(NMe2)4's N bonded to 2 C and Ti", "eV": {"r²SCAN": -0.43, "RPBE": -0.51, "PBEsol": -0.3}, "initial-state_part_in_r²SCAN_eV": 1.81, "final-state_part_in_r²SCAN_eV": -2.24}], "in_r²SCAN": {"bader_charge_without_and_with_the_hole_e": [-1.14, -1.15], "species'_gain_of_bader_electrons_with_the_hole": 0.63, "correction_for_the_hole's_images_already_included_eV": -0.01}}, {"line": "C 1s", "atom": "C3", "which_is": "C in C2H6N, bonded to 3 H and N", "atoms_like_it_with_itself": 2, "bond_lengths_ang": {"H": [1.1, 1.1, 1.1], "N": [1.46]}, "height_over_the_clean_face's_outermost_heavy_atom_ang": 2.6, "binding_energy_eV": {"r²SCAN": 285.24, "RPBE": 285.23, "PBEsol": 285.16}, "shifts": [{"from": "free Ti(NMe2)4's C bonded to 3 H and N (the mean of 8 such atoms, at 290.83 eV in r²SCAN, which lie from 290.77 to 290.88)", "eV": {"r²SCAN": -1.0, "RPBE": -1.15, "PBEsol": -0.96}, "initial-state_part_in_r²SCAN_eV": 1.19, "final-state_part_in_r²SCAN_eV": -2.19}], "in_r²SCAN": {"bader_charge_without_and_with_the_hole_e": [0.39, -0.76], "species'_gain_of_bader_electrons_with_the_hole": 0.56, "correction_for_the_hole's_images_already_included_eV": -0.02}}, {"line": "N 1s", "atom": "N4", "which_is": "N in C6H18N3Ti, bonded to 2 C and Ti, and to Cu of the surface", "atoms_like_it_with_itself": 1, "bond_lengths_ang": {"C": [1.46, 1.46], "Ti": [1.99], "surface Cu": [2.13]}, "height_over_the_clean_face's_outermost_heavy_atom_ang": 2.3, "binding_energy_eV": {"r²SCAN": 398.51, "RPBE": 398.52, "PBEsol": 398.63}, "shifts": [{"from": "free Ti(NMe2)4's N bonded to 2 C and Ti", "eV": {"r²SCAN": 0.26, "RPBE": 0.13, "PBEsol": 0.32}, "initial-state_part_in_r²SCAN_eV": 2.42, "final-state_part_in_r²SCAN_eV": -2.16}], "in_r²SCAN": {"bader_charge_without_and_with_the_hole_e": [-1.22, -1.19], "species'_gain_of_bader_electrons_with_the_hole": 0.69, "correction_for_the_hole's_images_already_included_eV": -0.01}}, {"line": "N 1s", "atom": "N5", "which_is": "N in C6H18N3Ti, bonded to 2 C and Ti", "atoms_like_it_with_itself": 2, "bond_lengths_ang": {"C": [1.45, 1.45], "Ti": [1.91]}, "height_over_the_clean_face's_outermost_heavy_atom_ang": 3.4, "binding_energy_eV": {"r²SCAN": 398.13, "RPBE": 398.13, "PBEsol": 398.24}, "shifts": [{"from": "free Ti(NMe2)4's N bonded to 2 C and Ti", "eV": {"r²SCAN": -0.12, "RPBE": -0.27, "PBEsol": -0.08}, "initial-state_part_in_r²SCAN_eV": 1.87, "final-state_part_in_r²SCAN_eV": -1.99}], "in_r²SCAN": {"bader_charge_without_and_with_the_hole_e": [-1.26, -1.2], "species'_gain_of_bader_electrons_with_the_hole": 0.71, "range_of_the_like_atoms'_initial-state_shifts_from_this_one_eV": [0.0, 0.22], "correction_for_the_hole's_images_already_included_eV": -0.04}}, {"line": "C 1s", "atom": "C6", "which_is": "C in C6H18N3Ti, bonded to 3 H and N", "atoms_like_it_with_itself": 6, "bond_lengths_ang": {"H": [1.09, 1.1, 1.1], "N": [1.45]}, "height_over_the_clean_face's_outermost_heavy_atom_ang": 4.5, "doubt": "With a hole in every cell the work function is under 2 eV, so the species probably draws too many electrons. In one such test, putting the holes twice as far apart cut those by 30%, and the line by 0.11 eV. The hole draws much of an electron from the slab, although it lies over 4 Å above the surface. That state may be weak in a spectrum, whose main line would then lie higher.", "binding_energy_eV": {"r²SCAN": 286.25, "RPBE": 286.23, "PBEsol": 286.13}, "shifts": [{"from": "free Ti(NMe2)4's C bonded to 3 H and N (the mean of 8 such atoms, at 290.83 eV in r²SCAN, which lie from 290.77 to 290.88)", "eV": {"r²SCAN": 0.01, "RPBE": -0.15, "PBEsol": 0.02}, "initial-state_part_in_r²SCAN_eV": 1.5, "final-state_part_in_r²SCAN_eV": -1.49}], "in_r²SCAN": {"bader_charge_without_and_with_the_hole_e": [0.42, -0.75], "species'_gain_of_bader_electrons_with_the_hole": 0.69, "range_of_the_like_atoms'_initial-state_shifts_from_this_one_eV": [-0.09, 0.14], "correction_for_the_hole's_images_already_included_eV": -0.11}}, {"line": "Cu 2p3/2", "atom": "Cu7", "which_is": "surface Cu bonded to 8 Cu, and to Ti of the species", "atoms_like_it_with_itself": 3, "bond_lengths_ang": {"Cu": "2.48 to 2.57", "species Ti": [2.71]}, "height_over_the_clean_face's_outermost_heavy_atom_ang": 0.0, "binding_energy_eV": {"r²SCAN": 932.68, "RPBE": 932.67, "PBEsol": 932.65}, "shifts": [{"from": "the substrate's own line", "eV": {"r²SCAN": -0.13, "RPBE": -0.14, "PBEsol": -0.16}, "initial-state_part_in_r²SCAN_eV": -0.25, "final-state_part_in_r²SCAN_eV": 0.12}], "in_r²SCAN": {"bader_charge_without_and_with_the_hole_e": [-0.12, 0.34], "range_of_the_like_atoms'_initial-state_shifts_from_this_one_eV": [-0.12, 0.08], "correction_for_the_hole's_images_already_included_eV": 0.0}}, {"line": "Cu 2p3/2", "atom": "Cu8", "which_is": "surface Cu bonded to 8 Cu, and to N of the species", "atoms_like_it_with_itself": 3, "bond_lengths_ang": {"Cu": "2.51 to 2.60", "species N": [2.0]}, "height_over_the_clean_face's_outermost_heavy_atom_ang": 0.2, "binding_energy_eV": {"r²SCAN": 932.37, "RPBE": 932.39, "PBEsol": 932.4}, "shifts": [{"from": "the substrate's own line", "eV": {"r²SCAN": -0.43, "RPBE": -0.42, "PBEsol": -0.42}, "initial-state_part_in_r²SCAN_eV": -0.38, "final-state_part_in_r²SCAN_eV": -0.05}], "in_r²SCAN": {"bader_charge_without_and_with_the_hole_e": [0.2, 0.68], "range_of_the_like_atoms'_initial-state_shifts_from_this_one_eV": [-0.03, 0.18], "correction_for_the_hole's_images_already_included_eV": 0.0}}], "agreement_of_the_functionals": {"shifts_whose_sign_they_agree_on": 6, "shifts_whose_sign_they_disagree_on": 0, "other_shifts_within_0.1_eV_of_zero_in_one_or_more": 2, "their_mean_span": "0.17 eV, or 41% of the shifts' mean size"}, "clean_face's_top_atoms'_binding_energies_in_r²SCAN_eV": ["Cu bonded to 8 Cu, 0.0 Å deep: 932.43", "Cu bonded to 12 Cu, 1.7 Å deep: 932.76"], "structure": {"about": "In Å, with z along the outward normal. The atoms with lines are numbered, and the rest of the species and the slab's nearest atoms follow.", "cell_ang": [[10.07, 0.0, 0.0], [0.0, 10.07, 0.0], [0.0, 0.0, 21.0]], "atoms": ["Ti1 0.00 0.00 0.00", "N2 -4.79 3.94 -0.57", "C3 -4.81 5.11 0.30", "N4 1.68 -1.07 0.07", "N5 0.24 1.56 1.09", "C6 -0.59 1.92 2.23", "Cu7 -1.01 -1.10 -2.26", "Cu8 -6.06 3.94 -2.11", "C -4.80 2.77 0.30", "H -3.92 2.76 0.97", "H -5.70 2.75 0.94", "H -4.78 1.84 -0.29", "H -5.71 5.12 0.94", "H -4.81 6.04 -0.29", "H -3.93 5.14 0.96", "C 1.20 2.60 0.83", "H -1.21 2.79 2.00", "H -1.24 1.09 2.52", "H 0.04 2.17 3.09", "H 1.84 2.36 -0.03", "H 1.85 2.77 1.71", "H 0.70 3.55 0.59", "C -2.67 -0.10 0.75", "N -1.49 -0.94 0.71", "C -1.81 -2.30 1.05", "H -2.45 0.92 0.41", "H -3.09 -0.05 1.77", "H -3.45 -0.49 0.07", "H -0.93 -2.93 1.08", "H -2.30 -2.35 2.03", "H -2.50 -2.73 0.30", "C 2.88 -0.43 0.61", "C 1.64 -2.45 0.54", "H 2.97 0.60 0.26", "H 2.88 -0.44 1.70", "H 3.78 -0.97 0.25", "H 0.81 -3.00 0.07", "H 2.57 -2.97 0.27", "H 1.52 -2.50 1.64", "Cu -3.48 3.94 -2.09", "Cu 1.55 -1.07 -2.05", "Cu -6.03 6.50 -2.31", "Cu -6.03 1.38 -2.32", "Cu 1.52 1.45 -2.28", "Cu -3.48 -3.57 -2.30", "Cu -3.47 1.38 -2.31", "Cu -3.51 -1.10 -2.31", "Cu -2.22 -2.36 -4.02", "Cu 0.29 -2.34 -3.97", "Cu -0.94 1.38 -2.21", "Cu -2.23 0.17 -4.03", "Cu 0.29 0.14 -3.99", "Cu -8.56 3.94 -2.28", "Cu -0.98 -3.63 -2.28", "Cu -7.25 5.17 -3.99", "Cu -7.26 2.70 -3.99", "Cu 1.53 -3.65 -2.29", "Cu -5.98 -1.10 -2.31", "Cu -4.75 5.17 -3.98", "Cu -4.75 2.70 -3.99", "Cu -11.05 3.92 -2.25", "Cu -0.98 -1.10 -5.80"]}, "run_times": ["the ground state of a slab in VASP, in PBEsol and then RPBE and then r²SCAN (101 atoms): 2,189 s on 16 vCPUs (AMD EPYC).", "a core hole of a slab in VASP, in PBEsol and then RPBE and then r²SCAN, 8 runs (101 atoms): 1,921 to 3,829 s each on 16 vCPUs (AMD EPYC, Intel Xeon)."]}